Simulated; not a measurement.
{"formula": "Ba2CaAu4Ge3", "space_group": "P-4m2", "property": "Bader charges", "method": {"name": "r²SCAN, with Bader's analysis of the density", "program": "our DFT code", "known_error": "In our tests on over 100 crystals, our DFT code's and VASP's mean charges of an element differed by 0.01 e in the median, and by about 0.3 e at most, in perchlorates, where our DFT code's match a calculation with all the electrons."}, "notes": ["Sites are numbered by element in the order of the structure's list, and are given only where an element's atoms differ by 0.05 e or more.", "A Bader charge is not an oxidation state: in a salt it's usually smaller, and in an alloy it also counts how the atoms share the space.", "Our own script averages the atoms' charges, and gives any maximum of the density on a bond between two like atoms of a non-metal or metalloid to those atoms.", "Electrons between the atoms, as in an electride, count as an atom's unless the density has a maximum there.", "The values leave out spin–orbit coupling."], "structure": {"cell": {"a": 4.644, "c": 11.267}, "sites": [["Ba", "2g", 0, 0.5, 0.2709], ["Ca", "1a", 0, 0, 0], ["Au", "1c", 0.5, 0.5, 0.5], ["Au", "1d", 0, 0, 0.5], ["Au", "2g", 0, 0.5, 0.8477], ["Ge", "1b", 0.5, 0.5, 0], ["Ge", "2g", 0, 0.5, 0.6182]], "relaxed_in": "r²SCAN", "starting_structure": "a calculated one from the Alexandria database"}, "values": {"mean_charges_e": {"Ba": 1.3, "Ca": 1.36, "Au": -0.89, "Ge": -0.13}, "charges_of_unlike_sites_e": {"Au1": -0.66, "Au2": -0.67, "Au3": -1.12, "Ge1": -0.54, "Ge2": 0.08}, "mean_basin_volumes_Å3": {"Ba": 26.3, "Ca": 14.2, "Au": 27.6, "Ge": 21.9}}, "ground_state": {"method": "r²SCAN", "program": "our DFT code", "energy_above_hull_meV_per_atom": 115, "magnetic_order": "none"}, "run_times": {"this_property": ["Our DFT code, r²SCAN single point with Bader charges (10 atoms, 384 k-points): 63 s on 4 vCPUs (Intel Xeon)."]}}